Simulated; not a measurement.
{"title": "A matched pair for the selective deposition of HfO₂: Hf(NMe₂)₄, with benzaldehyde as the inhibitor, on Ru(0001) and on HfO₂", "precursor": "Hf(NMe₂)₄ [tetrakis(dimethylamido)hafnium]", "inhibitor": "benzaldehyde", "co-reactant": "H₂O [water]", "series": ["Selective deposition: Hf(NMe₂)₄ [tetrakis(dimethylamido)hafnium], after each inhibitor, on two surfaces. The first is bare Ru(0001), and the second is amorphous HfO₂ with 6.7 OH per nm²"], "method": "Plane-wave PAW DFT, on periodic slabs. Learned potentials quenched any glass and proposed the poses and paths, and r²SCAN+rVV10 refined the lowest, so it gives the structures, bond lengths and charges. The other functionals' energies are single points on those structures, with hybrids only where the slab has a gap. A lower pose or path may exist, and only a few sorts of first reaction were searched. On a layer those were up to three sorts at what is left of the surface, and one attack on the inhibitor.", "known_errors": "Such calculations failed our test of whether they predict a measured selectivity. A kinetic rule, which we fixed beforehand, turned their energies into a call of growth on one surface, on the other, or with no selectivity. It was right for 22 of 50 published cases (44%), where always saying “no selectivity” is right for 25. Of the 25 selective cases it got 6 and had 3 backwards, and it called 9 of the other 25 selective. Where all the functionals agreed it was right for 19 of 38. On 24 further cases it got 11, as does that same guess. This tests the slabs, the energies and that rule together, and says nothing of any one energy's accuracy. The simpler comparisons of rates that are given here weren't tested themselves, and neither they nor the methods' agreement should be read as a forecast of whether or where a film grows. Each surface is one small, ideal patch, which is taken to stay as it is. A rate is that of the most reactive site that was found, however scarce, so a face with few such sites can seem as reactive as one with many. Steps, grain boundaries, dirt, later reactions, the precursor's decomposition in the gas and the growth of nuclei are left out, so a ratio of first steps' rates isn't a film's selectivity. This method's transition states missed our check against measurements: r²SCAN+rVV10 put 18 of 19, mostly of small molecules on silicon and metals, lower against the gas than experiments do, and was off by 0.38 eV on average (76% of their mean size, or 3.7 decades in a rate at 250 °C), and rev-vdW-DF2 by 0.30 eV (59%). A second check judged r²SCAN+rVV10's mean errors by pass marks that we fixed beforehand. Its measurements are mostly of small molecules, and its desorptions mostly of weakly bound ones, near 200 K. The 55 free-energy barriers to desorption from metals were 22% off, mostly too high, which passes, but is no better than guessing one value for all (rev-vdW-DF2 was 30% off, mostly too low, and misses). Without Au and Ag r²SCAN+rVV10's error is 32%, which would miss. The 31 on bare oxides and graphite were 18% off, which passes (rev-vdW-DF2 was 29% off, and misses). The 20 prefactors of desorption were 1.5 decades off, mostly too high, which only just passes, but is no better than guessing one value for all. The 16 free-energy barriers to a first reaction on metals were 26% off, mostly too low, which misses (rev-vdW-DF2 was 26% off, mostly too low, and misses). The 14 free-energy barriers to a layer's decomposition on metals were 51% off, mostly too high, which misses, and is no better than guessing one value for all (rev-vdW-DF2 was 50% off, and misses). The worst was four times too high, in a perfect layer that left its fragments no free site, and 3 more layers gave no value. The 10 chances that a precursor reacts at a collision were 4.2 decades off, too high in 8, which misses, and is no better than guessing one value for all (rev-vdW-DF2 was 4.0 decades off, too high in 8, and misses). About half of those references are our estimates from the dose that saturates a face, whereas the calculation is for its best site. The 12 chances that H₂ or CH₄ reacts at a collision with a metal were 1.6 decades off, too high in 12, which passes (rev-vdW-DF2 was 1.0 decades off, too high in 10, and passes). The 43 full layers' densities were 27% off, which misses. On metals the outcome was right for 42 of 43 molecules that react on heating, and 18 of 27 that leave whole, which misses. Another 5 of its slowest cases hadn't ended. No rate was checked for a precursor of Mo, Ru or Hf, on a native oxide, or for any precursor on a layer.", "definitions": "Energies are electronic ones, in eV, with no zero-point term. A binding energy, a top and a reaction energy count from the surface and the molecule apart, and are negative where they lie lower. A reaction's top is its highest saddle, or what stands in for one, and its products may lie higher still. Its barrier is that top above the whole molecule's bound state, as it's given. No barrier was searched between that state and the gas or a path's start, so the desorption barrier is taken as the binding's size. A reaction's values are those of the site where its path was followed, and its product may lie lower at another. A table of the fastest reaction's rates takes each method's own fastest at each temperature. But on a layer each reaction's way in from the gas was followed too, and gives the top where it's the harder step. A layer's loss counts from the intact layer, with any co-reactant apart. It's that of one of the better-held molecules, so a weaker one may go sooner, and the last ones later. A method that has no value for it is given r²SCAN+rVV10's in the fates. Those and the uptakes are a freshly dosed layer's, before any co-reactant. A star marks what is bound to the surface, and ·H a molecule or ligand that has taken up a hydrogen.", "rates": {"about": "Rates are by transition-state theory, from each named method's energies on r²SCAN+rVV10's structures, with a value for each temperature. The spread is the range of the methods' logarithms. rev-vdW-DF2 and optB88-vdW are close kin, so their agreement shows little. Gases are ideal, with their translation, rigid rotation, symmetry number and spin. Calculated vibrations are r²SCAN+rVV10's harmonic ones, of the whole molecule and of the surface's light atoms that it engages. A small imaginary one counts as real, and any under 50 cm⁻¹ is raised to that. Estimated vibrations come from a rule of ours, which turns a gas's rigid motions into soft vibrations and is fitted to calculated ones, so their prefactors are only typical ones. On 919 calculated states, most of them outside that fit, it misses the free energy's thermal part by 12% on average (about 13-fold in a rate at 280 °C), and by far more with bulky ligands, so it's shifted to match a like calculated state where there is one. For a bulky precursor that is bonded or reacting on an insulator's layer, that shift instead comes from fits of ours to how tightly its structure is held, made on about 4,000 calculated states. With each face left out in turn, they miss those states' thermal part by 5% on average (about threefold in a rate at 250 °C). They're less sure in the most crowded states, and at a top that is no saddle. On a conductor's layer the same fits are used, and are less sure, since they were made on insulators. They're corrected there by half of their mean miss on the clean face, for that precursor or else for others. Every site is taken to cover 0.2 nm², to match the calculated one, to ignore its neighbours and to trap each molecule that strikes it while it's empty. Desorption follows from that by detailed balance. “At once” marks a constant over kT/h, about 10¹³ s⁻¹, where this theory fails and no spread is given. A reaction's rate is how fast an unreacted site is converted for good, if that were its only reaction. A product can fall back until its by-product leaves, or until a further step uses it up, which is assumed to take a second. Only the time that a site spends unreacted is counted, so a rate can exceed that step's. A layer's group that leaves as a molecule counts as lost only once it's in the gas. An H atom that splits off an arriving molecule on a metal is assumed not to return. The rate includes the wait for a molecule, so it can't exceed the collisions, and methods that all reach that limit may still differ on the barrier. Tunnelling, other conformers and a weakly bound molecule's free gliding are left out, so the spread isn't the whole error. These are single steps on an ideal face, and not rates of growth.", "celsius": [150, 250, 350], "pressures_Pa": {"precursor": 10, "inhibitor": 100, "co-reactant": 100}}, "surfaces": {"Ru(0001)": {"is": "bare Ru(0001)", "work_function_eV": {"r²SCAN+rVV10": 5.15}}, "HfO₂": {"is": "amorphous HfO₂ with 6.7 OH per nm²", "note": "This is one patch of 1.2 nm² of one glass, whose sites differ from each other and from other patches'.", "slab's_band_edges_from_the_vacuum_eV": {"r²SCAN+rVV10": {"highest_filled": -5.69, "lowest_empty": -1.4}, "HSE06-D3(BJ)": {"highest_filled": -6.39, "lowest_empty": -1.07}}}}, "precursor_on_the_clean_surfaces": {"Ru(0001)": {"cell": "1.01 nm², 64 atoms before the gas, 3×3 k-points and 510 eV", "doubts": ["Some of these results are doubtful; see the notes after them."], "whole_molecule": {"held_by": "3 bonds between its Hf and the face's Ru and 3 bonds between its N and the face's Ru", "shortest_distances_Å": {"its Hf to the face's Ru": 2.85, "its N to the face's Ru": 2.22}, "its_most_stretched_bond": "Hf–N, by 5%", "bader_charge_of_the_bound_molecule_e": 0.01, "binding_energy_eV": {"r²SCAN+rVV10": -4.0, "rev-vdW-DF2": -3.24, "optB88-vdW": -3.21, "spread": "0.79 eV (20%)"}, "vibrations": "calculated", "desorption": {"log10_rate_constant_per_second": {"r²SCAN+rVV10": [-23.9, -14.8, -8.6], "rev-vdW-DF2": [-14.8, -7.4, -2.5], "optB88-vdW": [-14.5, -7.2, -2.3], "spread": [9.4, 7.6, 6.3]}}}, "fastest_reaction_by_r²SCAN+rVV10_at_250_C": {"equation": "Hf(NMe₂)₄ → C₈H₂₃HfN₄* + H*, by C–H scission", "doubts": ["Some of these results are doubtful; see the notes after them."], "sort": "scission of one of its C–H bonds", "lengths_at_its_top_Å": {"C–H, parting": 1.52}, "bader_charge_of_the_gas's_atoms_at_its_end_e": -0.48, "reaction_energy_eV": {"r²SCAN+rVV10": -4.51, "rev-vdW-DF2": -3.7, "optB88-vdW": -3.55, "spread": "0.96 eV (21%)"}, "vibrations": "calculated", "notes_on_the_results": {"doubts": ["On its path the molecule comes near its periodic image, so the values include that contact."]}}, "other_reactions": [{"equation": "Hf(NMe₂)₄ → Hf(NMe₂)₃* + NMe₂*", "doubts": ["Some of these results are doubtful; see the notes after them."], "r²SCAN+rVV10": {"reaction_energy_eV": -3.94}, "notes_on_the_results": {"doubts": ["At 250 °C its product mostly falls back.", "On its path the molecule comes near its periodic image, so the values include that contact."]}}], "notes_on_the_results": {"doubts": ["The bound molecule comes within 2.8 Å of its periodic image, so its energy includes that contact."]}}, "HfO₂": {"cell": "1.19 nm², 105 atoms before the gas, 1×1 k-points and 540 eV", "doubts": ["Some of these results are doubtful; see the notes after them."], "whole_molecule": {"held_by": "1 bond between its Hf and the face's O, 1 bond between its N and the face's Hf and 1 hydrogen bond between its N and the face's H", "shortest_distances_Å": {"its Hf to the face's O": 2.13, "its N to the face's Hf": 2.33, "its N to the face's H": 1.88}, "its_most_stretched_bond": "Hf–N, by 11%", "bader_charge_of_the_bound_molecule_e": 0.07, "binding_energy_eV": {"r²SCAN+rVV10": -2.19, "rev-vdW-DF2": -1.83, "optB88-vdW": -2.14, "HSE06-D3(BJ)": -2.18, "ωB97M-V": -2.24, "spread": "0.41 eV (19%)"}, "vibrations": "calculated", "desorption": {"log10_rate_constant_per_second": {"r²SCAN+rVV10": [-2.5, 2.2, 5.5], "rev-vdW-DF2": [1.7, 5.7, 8.3], "optB88-vdW": [-1.9, 2.7, 5.9], "HSE06-D3(BJ)": [-2.4, 2.3, 5.5], "ωB97M-V": [-3.2, 1.7, 5.0], "spread": [4.9, 4.0, 3.3]}}}, "fastest_reaction_by_r²SCAN+rVV10_at_250_C": {"equation": "O–H* + Hf(NMe₂)₄ → O–Hf(NMe₂)₃* + HNMe₂", "doubts": ["Some of these results are doubtful; see the notes after them."], "sort": "exchange of its NMe₂ with the face's O–H", "lengths_at_its_top_Å": {"O–H, parting": 1.1, "H–N, forming": 1.5, "Hf–O, forming": 2.56}, "desorption_barrier_of_the_by_product_eV": {"r²SCAN+rVV10": 1.08, "rev-vdW-DF2": 0.94, "optB88-vdW": 1.08, "HSE06-D3(BJ)": 0.92, "ωB97M-V": 1.17, "spread": "0.25 eV (23%)"}, "vibrations": "calculated and estimated", "notes_on_the_results": {"doubts": ["Another proposed path, which might be lower, came to nothing in DFT."]}}, "other_reactions": [{"equation": "Hf(NMe₂)₄ → HfC₈H₂₄N₄(H)*, with what it took from the face in brackets", "no_result": "DFT followed it, but its top, its product or its rate was unsound, so its values are left out. As calculated it wasn't clearly faster than those that are given, though it might be."}, {"equation": "Hf(NMe₂)₄ → Hf(NMe₂)₃* + NMe₂*", "no_result": "DFT followed it, but its top, its product or its rate was unsound, so its values are left out. As calculated it wasn't clearly faster than those that are given, though it might be."}], "notes_on_the_results": {"doubts": ["The face has rearranged under the bound molecule, in that 1 of its Hf–O bonds parted. The binding includes that, and no barrier to it was searched for."]}}}, "inhibitor_on_the_clean_surfaces": {"Ru(0001)": {"cell": "1.01 nm², 64 atoms before the gas, 3×3 k-points and 540 eV", "whole_molecule": {"held_by": "7 bonds between its C and the face's Ru and 1 bond between its O and the face's Ru", "shortest_distances_Å": {"its C to the face's Ru": 2.13, "its O to the face's Ru": 2.17}, "its_most_stretched_bond": "O–C, by 12%", "bader_charge_of_the_bound_molecule_e": -0.91, "binding_energy_eV": {"r²SCAN+rVV10": -3.85, "rev-vdW-DF2": -3.34, "optB88-vdW": -3.06, "spread": "0.79 eV (21%)"}, "vibrations": "calculated", "desorption": {"log10_prefactor_per_second_at_250_C": 19.7, "log10_rate_constant_per_second": {"r²SCAN+rVV10": [-26.2, -17.4, -11.5], "rev-vdW-DF2": [-20.2, -12.6, -7.4], "optB88-vdW": [-16.9, -9.9, -5.1], "spread": [9.3, 7.5, 6.4]}}}, "fastest_reaction_by_r²SCAN+rVV10_at_250_C": {"equation": "benzaldehyde → C₇H₅O* + H*, by C–H scission", "doubts": ["Some of these results are doubtful; see the notes after them."], "sort": "scission of one of its C–H bonds", "lengths_at_its_top_Å": {"C–H, parting": 1.54}, "bader_charge_of_the_gas's_atoms_at_its_end_e": -1.18, "reaction_energy_eV": {"r²SCAN+rVV10": -3.93, "rev-vdW-DF2": -3.39, "optB88-vdW": -3.03, "spread": "0.90 eV (23%)"}, "vibrations": "calculated", "log10_prefactor_per_second_at_250_C": 13.1, "notes_on_the_results": {"doubts": ["By r²SCAN+rVV10 at 250 °C its H could return within a second, so its rate holds only if that H is carried off."]}}}, "HfO₂": {"cell": "1.19 nm², 105 atoms before the gas, 1×1 k-points and 540 eV", "whole_molecule": {"held_by": "1 bond between its O and the face's Hf", "shortest_distances_Å": {"its O to the face's Hf": 2.36}, "bader_charge_of_the_bound_molecule_e": 0.02, "binding_energy_eV": {"r²SCAN+rVV10": -1.41, "rev-vdW-DF2": -1.15, "optB88-vdW": -1.4, "HSE06-D3(BJ)": -1.47, "ωB97M-V": -1.48, "spread": "0.33 eV (23%)"}, "vibrations": "calculated", "desorption": {"log10_prefactor_per_second_at_250_C": 18.0, "log10_rate_constant_per_second": {"r²SCAN+rVV10": [2.8, 5.7, 7.6], "rev-vdW-DF2": [5.8, 8.2, 9.7], "optB88-vdW": [2.8, 5.7, 7.7], "HSE06-D3(BJ)": [2.1, 5.1, 7.2], "ωB97M-V": [1.9, 5.0, 7.1], "spread": [3.9, 3.2, 2.6]}}}, "fastest_reaction_by_r²SCAN+rVV10_at_250_C": {"equation": "benzaldehyde → benzaldehyde*, bound by its C and its O", "doubts": ["Some of these results are doubtful; see the notes after them."], "sort": "addition of its C=O across an anion and a cation of the face's", "lengths_at_its_top_Å": {"C–O, forming": 1.81, "O–Hf, forming": 2.16}, "bader_charge_of_the_gas's_atoms_at_its_end_e": -0.17, "reaction_energy_eV": {"r²SCAN+rVV10": -0.89, "rev-vdW-DF2": -0.63, "optB88-vdW": -0.8, "HSE06-D3(BJ)": -1.02, "ωB97M-V": -0.96, "spread": "0.39 eV (44%)"}, "vibrations": "calculated", "log10_prefactor_per_second_at_250_C": 12.3, "notes_on_the_results": {"doubts": ["By r²SCAN+rVV10 at 250 °C its product mostly falls back, so its rate rests on the assumed further step, and would be higher if that is quicker."]}}, "other_reactions": [{"equation": "O–H* + benzaldehyde → O–(benzaldehyde·H)*", "r²SCAN+rVV10": {"reaction_energy_eV": -0.83}, "notes_on_the_results": {"doubts": ["At 250 °C its product mostly falls back."]}}]}}, "inhibitor_layers": {"Ru(0001)": {"form": "a layer of C₇H₅O from benzaldehyde, held by C–Ru and O–Ru bonds (benzaldehyde → C₇H₅O* + ½ H₂)", "molecules_in_the_cell": 4, "molecules_per_nm2": 2.5, "height_Å": 3.6, "bonds_to_the_face": {"O–Ru": {"for_each_molecule": 1.2, "mean_Å": 2.16}, "C–Ru": {"for_each_molecule": 7.2, "mean_Å": 2.27}}, "share_of_the_face_hidden_from_above": 0.9, "widest_opening_from_above_Å": 1.6, "widest_opening_with_one_missing_Å": 3.3, "energy_of_adding_the_first_eV": {"r²SCAN+rVV10": -3.29, "rev-vdW-DF2": -2.87, "optB88-vdW": -2.58, "spread": "0.71 eV (22%)"}, "loss_by_H₂O": {"equation": "C₇H₅O* + H₂O → benzaldehyde + OH* (one of its paths)", "doubts": ["Some of these results are doubtful; see the notes after them."], "note": "In r²SCAN+rVV10 its top is crossed far faster than this, and the rate is set by the escape of what leaves.", "reaction_energy_with_the_by_product_adsorbed_eV": {"r²SCAN+rVV10": -1.08, "rev-vdW-DF2": -0.95, "optB88-vdW": -1.04, "spread": "0.13 eV (12%)"}, "reaction_energy_with_the_by_product_in_the_gas_eV": {"r²SCAN+rVV10": 2.61, "rev-vdW-DF2": 2.3, "optB88-vdW": 1.96, "spread": "0.65 eV (25%)"}, "vibrations": "calculated", "log10_rate_per_molecule_per_second": {"r²SCAN+rVV10": [-23.6, -17.1, -13.0], "rev-vdW-DF2": [-19.4, -14.0, -10.4], "optB88-vdW": [-15.5, -10.7, -7.7], "spread": [8.1, 6.4, 5.3]}, "notes_on_the_results": {"doubts": ["This is of H₂O's binding. The face has rearranged under the bound molecule, in that 1 of its Ru–O bonds parted. The binding includes that, and no barrier to it was searched for.", "The layer is crowded, in that its weakest molecule gains 1.9 eV less than a lone one in r²SCAN+rVV10. Any one molecule's loss can relieve that, so a fast loss may only thin the layer."]}}}, "HfO₂": {"form": "a layer of whole benzaldehyde molecules (benzaldehyde → benzaldehyde*)", "doubts": ["Some of these results are doubtful; see the notes after them."], "molecules_in_the_cell": 1, "molecules_per_nm2": 0.8, "height_Å": 2.5, "bonds_to_the_face": {"O–Hf": {"for_each_molecule": 1.0, "mean_Å": 2.36}}, "share_of_the_face_hidden_from_above": 0.32, "widest_opening_from_above_Å": 7.8, "face's_protons_left_in_the_cell": {"O–H": 8}, "energy_of_adding_the_first_eV": {"r²SCAN+rVV10": -1.38, "rev-vdW-DF2": -1.12, "optB88-vdW": -1.38, "HSE06-D3(BJ)": -1.44, "ωB97M-V": -1.45, "spread": "0.33 eV (24%)"}, "notes_on_the_results": {"doubts": ["By r²SCAN+rVV10 this form wouldn't be taken up in 100 s at 100 Pa and then stay for a second, between 100 and 300 °C, so the layer may not form.", "The layer that we call full hides 32% of the face, not counting the face's own groups, and has an opening 7.8 Å wide. One more molecule can be added, and only our criterion on its energy stops the layer there."]}}}, "precursor_on_a_full_layer": {"Ru(0001)": {"cell": "1.57 nm², with 152 atoms in the slab and its layer, 2×2 k-points and a cutoff of 540 eV", "whole_molecule": {"held_by": "no bond or hydrogen bond, going by distances", "shortest_distances_Å": {"its H to an inhibitor's H": 2.18}, "height_of_its_Hf_above_the_undisturbed_layer's_highest_heavy_atom_Å": 0.8, "bader_charge_of_the_bound_molecule_e": 0.03, "binding_energy_eV": {"r²SCAN+rVV10": -0.94, "rev-vdW-DF2": -0.78, "optB88-vdW": -1.1, "spread": "0.32 eV (34%)"}, "vibrations": "estimated", "desorption": {"log10_prefactor_per_second_at_250_C": 19.1, "log10_rate_constant_per_second": {"r²SCAN+rVV10": [9.3, 11.2, 12.4], "rev-vdW-DF2": [11.1, 12.7, "at once"], "optB88-vdW": [7.3, 9.6, 11.1], "spread": [3.8, 3.1, null]}}}, "fastest_reaction_by_r²SCAN+rVV10_at_250_C": {"equation": "Hf(NMe₂)₄ → C₈H₂₃HfN₄* + H*, by C–H scission", "doubts": ["Some of these results are doubtful; see the notes after them."], "sort": "scission of one of its C–H bonds", "lengths_at_its_top_Å": {"C–H, parting": 1.53}, "reaction_energy_eV": {"r²SCAN+rVV10": -1.21, "rev-vdW-DF2": -1.0, "optB88-vdW": -1.33, "spread": "0.33 eV (27%)"}, "vibrations": "estimated", "log10_prefactor_per_second_at_250_C": 10.7, "notes_on_the_results": {"doubts": ["By r²SCAN+rVV10 at 250 °C its H could return within a second, so its rate holds only if that H is carried off.", "The search moved inhibitors by up to 1.8 Å across the face, and the energies include that. No barrier to those moves was calculated, so the layer may block more than this shows."]}}, "other_reactions": [{"equation": "Hf(NMe₂)₄ → Hf(NMe₂)₃* + NMe₂*", "doubts": ["Some of these results are doubtful; see the notes after them."], "r²SCAN+rVV10": {"reaction_energy_eV": -0.06}, "notes_on_the_results": {"doubts": ["At 250 °C its product mostly falls back.", "Its saddle wasn't followed down to the reactants and the products.", "The search moved inhibitors by up to 2.4 Å across the face, and the energies include that. No barrier to those moves was calculated, so the layer may block more than this shows."]}}]}, "HfO₂": "It wasn't calculated, since this layer isn't shown to stay at any of these temperatures, by any of the methods."}, "precursor_on_a_layer_with_one_molecule_missing": {"Ru(0001)": {"cell": "1.57 nm², with 139 atoms in the slab and its layer, 2×2 k-points and a cutoff of 540 eV", "doubts": ["Some of these results are doubtful; see the notes after them."], "whole_molecule": {"held_by": "bonding of its Hf to an inhibitor's O", "shortest_distances_Å": {"its Hf to an inhibitor's O": 2.26}, "height_of_its_Hf_above_the_undisturbed_layer's_highest_heavy_atom_Å": 3.0, "bader_charge_of_the_bound_molecule_e": 0.17, "binding_energy_eV": {"r²SCAN+rVV10": -0.93, "rev-vdW-DF2": -0.69, "optB88-vdW": -1.01, "spread": "0.32 eV (34%)"}, "vibrations": "estimated", "desorption": {"log10_prefactor_per_second_at_250_C": 20.9, "log10_rate_constant_per_second": {"r²SCAN+rVV10": [9.6, 11.8, "at once"], "rev-vdW-DF2": [12.4, "at once", "at once"], "optB88-vdW": [8.6, 11.0, 12.5], "spread": [3.8, null, null]}}}, "other_reactions": [{"equation": "Hf(NMe₂)₄ → C₈H₂₃HfN₄* + H*, by C–H scission", "r²SCAN+rVV10": {"reaction_energy_eV": -1.01}}, {"equation": "Hf(NMe₂)₄ → Hf(NMe₂)₃* + NMe₂*", "doubts": ["Some of these results are doubtful; see the notes after them."], "r²SCAN+rVV10": {"reaction_energy_eV": -1.72}, "notes_on_the_results": {"doubts": ["The search moved inhibitors by up to 1.9 Å across the face, and the energies include that. No barrier to those moves was calculated, so the layer may block more than this shows."]}}], "notes_on_the_results": {"doubts": ["The search moved inhibitors by up to 2.1 Å across the face, and the energies include that. No barrier to those moves was calculated, so the layer may block more than this shows."]}}, "HfO₂": "It wasn't calculated, since this layer isn't shown to stay at any of these temperatures, by any of the methods."}, "comparison": {"about": "These are calculated steps on ideal slabs, and no forecast of whether or where a film grows, even where the methods agree. A rule that we built on such steps called 22 of 50 published cases of selective deposition rightly (44%), where always saying “no selectivity” gets 25. What follows comes from the same states as the rates above. The precursor's uptake is how often an empty site gains it for at least a second. Where the bound molecule stays that long, every collision is assumed to count, less any that a calculated saddle before that state turns back. Otherwise it's the collisions times the chance of its likeliest reaction that leaves its central atom there. It has a range where a product can fall back or carry that atom off, or where the whole molecule, if it ignored its neighbours, would fill most sites but leaves within a second, as the further step that uses that state up takes a second or no time. Where r²SCAN+rVV10 has a by-product leave within that second, its calculated exit is the further step, and gives no range. By our own criterion the inhibitor stays where a lone molecule takes the layer's form within 100 s at 100 Pa, and then can't return to the gas within a second. A form that loses an H to a metal, or an acidic one to a bare metallic nitride's N or a metal's adsorbed O (whose hop to the metal is assumed), stays instead unless it's over 0.2 eV uphill in free energy, with that H adsorbed or gone as H₂ at 0.1 Pa, and always where we lack the H's energy. The layer is then taken to be complete, unless heat removes one of its molecules, or takes one over the top of a scission on a metal (other than a β hydrogen's), within a second, which may only thin it, and the precursor then has no rate. Nor has it where a form that wouldn't last crosses such a top, or loses one of two fragments other than H, sooner than it returns to the gas. Otherwise, where no form stays the surface is taken to be clean, though a few molecules may still break there, and where only another form does, whose layer wasn't calculated, the precursor has no rate. A layer is full by our own cut-off on what a further molecule gains, and a missing molecule's site is as it was before the inhibitor came. Further bonds, cross-links and reactions of a molecule's leftover ligands are left out, and only a few sorts of loss were searched. A form that has given off a by-product is assumed not to return, though on a hydroxylated oxide it might, by taking a neighbouring OH's proton.", "the_inhibitor's_fate": {"Ru(0001)": {"note": "These leave out its decomposition, which has no calculated rate.", "r²SCAN+rVV10": ["stays unless it decomposes", "stays unless it decomposes", "stays unless it decomposes"], "rev-vdW-DF2": ["stays unless it decomposes", "stays unless it decomposes", "stays unless it decomposes"], "optB88-vdW": ["stays unless it decomposes", "stays unless it decomposes", "stays unless it decomposes"]}, "HfO₂": {"r²SCAN+rVV10": ["doesn't stay", "doesn't stay", "doesn't stay"], "rev-vdW-DF2": ["doesn't stay", "doesn't stay", "doesn't stay"], "optB88-vdW": ["doesn't stay", "doesn't stay", "doesn't stay"], "HSE06-D3(BJ)": ["doesn't stay", "doesn't stay", "doesn't stay"], "ωB97M-V": ["doesn't stay", "doesn't stay", "doesn't stay"]}}, "log10_of_the_precursor's_uptake_on_Ru(0001)_over_that_on_HfO₂": {"without the inhibitor": {"r²SCAN+rVV10": [0.0, 0.0, 0.0], "rev-vdW-DF2": [0.0, 0.0, 0.2], "optB88-vdW": [0.0, 0.0, 0.0], "spread": [0.0, 0.0, 0.2]}}, "at_250_C": {"the inhibitor": "By r²SCAN+rVV10, on Ru(0001) the inhibitor stays unless it decomposes, and on HfO₂ it doesn't stay. On Ru(0001) no rate is given for the layer's loss by heat.", "without the inhibitor": "By r²SCAN+rVV10, on Ru(0001) the precursor binds by 4.0 eV and stays, and is assumed to be taken up at every collision, which is an upper limit, as any barrier on its way in is left out. On HfO₂ the precursor is taken up by reacting (O–H* + Hf(NMe₂)₄ → O–Hf(NMe₂)₃* + HNMe₂), at about 10^4 s⁻¹. Its calculated uptake is within tenfold on the two by all 3 methods. It's over 1 s⁻¹ on both by all 3 methods."}}, "run_times": {"about": "Measured hours of all the calculations that this pair draws on, most of which other records share. A card is a GPU.", "programs": ["dft", "dft", "PET-MAD-S 1.6.0", "dft-python", "simple-dftd3 1.7"], "r²SCAN+rVV10": {"core_hours": 2239.88}, "rev-vdW-DF2": {"core_hours": 232.03}, "optB88-vdW": {"core_hours": 205.98}, "HSE06-D3(BJ)": {"core_hours": 3.22, "card_hours": 0.14}, "ωB97M-V": {"core_hours": 9.55, "card_hours": 0.33}, "searches, and other runs": {"core_hours": 548.9, "card_hours": 0.36}}}